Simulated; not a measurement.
{"formula": "Pt2Bi2Te", "space_group": "P2_1/m", "property": "relaxed structure and formation energy", "method": {"name": "r²SCAN+rVV10", "program": "dft"}, "notes": ["DFT took every step of the relaxation. No distortion of lower symmetry was looked for, except any that an order of spins or orbitals brings, so the crystal may be unstable against one.", "The values with spin–orbit coupling rest on a further run, with no atom moved. All the others leave it out. In our tests on four compounds of Pb, formation energies lay 0.12 eV per atom below measured enthalpies on average without the coupling, and 0.03 below with it.", "The hull is built from a list of measured and predicted phases of these elements, in the same method. Most of those were relaxed by a learned potential and then loosely by DFT, which in a few left the potential's cell as it was.", "In our tests the cohesive energies of 22 transition metals missed by 0.4 eV per atom on average, and a compound carries its elements' errors in proportion.", "Without spin–orbit coupling, which lowers free atoms of Tl, Pb, Bi and Po, the cohesive energy is too high.", "The states at the Fermi level are averaged over about 0.1 eV.", "A label such as Pt1 counts that element's sites, in the structure's order.", "The formation energy is relative to fcc Pt, rhombohedral Bi and trigonal Te.", "Our list of phases has no other structure of this formula, so none was compared."], "caution": "Some of these results are doubtful; see the notes after them.", "values": {"formation_energy_eV_per_atom": -0.233, "energy_above_hull_meV_per_atom": 96, "cohesive_energy_eV_per_atom": 4.2, "band_gap_eV": 0.0, "states_at_fermi_level_per_eV_per_atom": 0.45, "unenhanced_sommerfeld_coefficient_mJ_per_K2_per_mol_of_atoms": 1.05, "density_g_per_cm3": 12.3, "volume_Å3_per_atom": 25.27, "magnetic_order": "none", "formation_energy_with_spin_orbit_eV_per_atom": -0.167, "band_gap_with_spin_orbit_eV": 0.0, "states_at_fermi_level_with_spin_orbit_per_eV_per_atom": 0.52, "dimensions_of_bonding": 3, "is_polar": false, "nearest_neighbours_Å": {"Pt–Te": 2.65, "Pt–Bi": 2.76}, "neighbours": {"Pt1": "1 Te at 2.65 Å, 2 Pt at 2.73 Å and 3 Bi (2 at 2.76 and 1 at 2.78 Å)", "Pt2": "2 Te at 2.68 Å and 4 Bi (1 at 2.79, 2 at 2.80 and 1 at 2.82 Å)", "Bi1": "4 Pt (1 at 2.79, 2 at 2.80 and 1 at 2.82 Å)", "Bi2": "3 Pt (2 at 2.76 and 1 at 2.78 Å), 2 Bi at 3.47 Å and 2 Te at 3.48 Å [2 more Te at 3.78 Å]", "Te": "3 Pt (1 at 2.65 and 2 at 2.68 Å) and 2 Bi at 3.48 Å [TePt₃ trigonal pyramid]"}, "shortest_distances_of_other_pairs_Å": {"Bi–Bi": 3.44}, "lowest_mixture_of_other_formulas": [{"formula": "BiPtTe", "space_group": "P2_13", "share_of_atoms": 0.6, "formation_energy_eV_per_atom": -0.368, "structure_is_from": "the Materials Project"}, {"formula": "PtBi", "space_group": "P6_3/mmc", "share_of_atoms": 0.4, "formation_energy_eV_per_atom": -0.27, "structure_is_from": "the Materials Project"}], "energy_above_that_mixture_meV_per_atom": 96}, "structure": {"cell": {"a": 5.326, "b": 4.081, "c": 11.889, "beta": 102.02}, "sites": [["Pt", "2e", 0.1677, 0.25, 0.0373], ["Pt", "2e", 0.8119, 0.25, 0.6204], ["Bi", "2e", 0.2794, 0.25, 0.5443], ["Bi", "2e", 0.4924, 0.25, 0.8815], ["Te", "2e", 1.0243, 0.25, 0.2377]], "relaxed_in": "r²SCAN+rVV10", "before_relaxation": {"source": "a calculated one from the Alexandria database", "space_group": "P2_1/m", "cell": {"a": 5.488, "b": 4.198, "c": 11.185, "beta": 98.76}, "sites": [["Pt", "2e", 0.1616, 0.25, 0.0239], ["Pt", "2e", 0.7996, 0.25, 0.6332], ["Bi", "2e", 0.2775, 0.25, 0.5415], ["Bi", "2e", 0.5446, 0.25, 0.8735], ["Te", "2e", 0.9863, 0.25, 0.2334]]}}, "notes_on_the_results": {"notes": ["Started from a learned potential's guess instead, DFT relaxes the crystal into another form, which isn't clearly lower.", "No lower state came from starting with parallel spins."], "on_the_method": {"known_error": "On compounds with a large volume per atom in our tests, it missed measured formation enthalpies by 0.06 eV per atom and volumes by 1.7% on average. Its competing phases and elements may have used any of our builds. Put on one zero, their energies agreed within 0.13 meV per atom in nine of ten, but about one magnetic run in fifty ended in another state."}}, "run_times": {"relaxation_and_ground_state": ["The learned potential PET-MAD, first guess at the structure, which DFT may not use (10 atoms): 13 s on 4 vCPUs (AMD EPYC).", "r²SCAN+rVV10 single point, 4 runs (10 atoms): from 10 s (40 k-points, spin-polarised) to 14 s (140 k-points, light settings) on 4 vCPUs, summing to 50 s.", "r²SCAN+rVV10 single point, 13 runs: from 9 s (10 atoms, 168 k-points, light settings) to 18 s (10 atoms, 140 k-points, spin-polarised, light settings) on 16 vCPUs, summing to 3.0 min.", "r²SCAN+rVV10 relaxation, 4 runs (10 atoms): from 16 s (60 k-points, 5 steps) to 41 s (324 k-points, 6 steps) on 16 vCPUs (Intel Xeon), summing to 1.8 min.", "r²SCAN+rVV10 single point with band energies (10 atoms, 192 k-points, bands at 261 k-points): 23 s on 16 vCPUs (Intel Xeon).", "r²SCAN+rVV10 single point with density of states (10 atoms, 72 k-points, 576-point k-mesh for the density of states): 17 s on 16 vCPUs (Intel Xeon).", "r²SCAN+rVV10+SOC single point with density of states (10 atoms, 72 k-points, 576-point k-mesh for the density of states): 2.4 min on 16 vCPUs (Intel Xeon).", "Together these used 2.2 vCPU-hours."]}}